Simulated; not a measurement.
{"formula": "FeIrCuGa", "space_group": "F-43m", "property": "magnetic ground state among collinear orders", "method": {"name": "r²SCAN", "program": "dft", "known_error": "On metals of V to Ni other than oxides and halides in our tests, it told rightly whether a magnet has a net moment or is an antiferromagnet in 82 of 96, made strong magnets' net moments 14% too large on average, and gave moments to 13 of 22 that have no magnetic order. Its competing phases and elements may have used any of our builds. Put on one zero, their energies agreed within 0.13 meV per atom in nine of ten, but about one magnetic run in fifty ended in another state."}, "notes": ["The moments are spins alone, and a site's is that within a sphere whose radius is about 0.4 of its atom's shortest bond.", "The values with spin–orbit coupling rest on a further run, with no atom moved and the spins started along c. All the others leave it out.", "Moments that are too large can reverse the polarisation's sign, as they do in iron.", "r²SCAN puts the magnetic metals Cr, Fe and Co too low in energy beside many of their compounds, so one that has been made can seem unstable, most of all where that element is among its competing phases.", "In our tests r²SCAN made most magnetic metals' net moments too large, a few by over half. A weak moment can be several times too large, and even a large one may not be real."], "caution": "Some of these results are doubtful; see the notes after them.", "structure": {"cell": {"a": 5.943}, "sites": [["Fe", "4a", 0, 0, 0], ["Ir", "4c", 0.25, 0.25, 0.25], ["Cu", "4d", 0.75, 0.75, 0.75], ["Ga", "4b", 0.5, 0.5, 0.5]], "relaxed_in": "r²SCAN", "starting_structure": "a calculated one from the Open Quantum Materials Database"}, "values": {"magnetic_order": "ferromagnetic", "kind_of_order_is_decided_in_this_method": true, "net_moment_μB_per_formula_unit": 3.17, "magnetisation_T": 0.7, "site_moments_μB": {"Fe": 3.07, "Ir": 0.27}, "spin_polarisation_at_fermi_level_percent": -29, "with_spin_orbit": {"sizes_of_spin_moments_μB": {"Fe": 3.07, "Ir": 0.27}, "net_spin_moment_μB_per_formula_unit": 3.19}, "without_it_on_the_same_k_points": {"sizes_of_spin_moments_μB": {"Fe": 3.08, "Ir": 0.28}, "net_spin_moment_μB_per_formula_unit": 3.2}, "list_of_orders": [{"order": "parallel spins", "energy_meV_per_magnetic_atom": 0}, {"order": "spins opposed in 1/4 of the Fe–Fe pairs at 4.20 Å and half at 5.95 Å", "energy_meV_per_magnetic_atom": 33}, {"order": "spins opposed in half of the Fe–Fe pairs at 4.20 Å and all at 5.95 Å", "energy_meV_per_magnetic_atom": 70}, {"order": "spins opposed in 2/3 of the Fe–Fe pairs at 4.20 Å and none at 5.95 Å", "energy_meV_per_magnetic_atom": 131}]}, "ground_state": {"method": "r²SCAN", "program": "dft", "energy_above_hull_meV_per_atom": 77}, "notes_on_the_results": {"notes": ["By their coarse meshes of k-points, the list's energies can be several meV off.", "The polarisation is averaged over about 0.1 eV, and is negative since it favours the minority spin.", "This is the lowest state found from six collinear starts. The list's distances and energies, per Fe, are from rougher runs with fewer k-points, on the structure relaxed from parallel spins. With the two compared states relaxed and with the full k-points, the best other state of short period (spins opposed in 2/3 of the pairs at 4.20 Å and none at 5.95 Å) lies 55 meV per Fe higher. An order that turns over less often, as with two layers up and two down, or unevenly, as with one spin in four, lies closer to parallel spins, at +30 meV per Fe with the full k-points, but isn't counted as the best other state. The list leaves out further states, from +147 up.", "The best other state, which lay at +131 meV per Fe in the rougher runs, has relaxed into a structure that differs from the ground state's by a strain of up to 7.7%. A start with parallel spins that is relaxed from there reaches no clearly lower form.", "It isn't a half-metal: the minority spin has a gap of 0.42 eV, but the Fermi level lies 0.10 eV below it."]}}